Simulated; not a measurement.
{"formula": "Mg", "space_group": "R-3m", "property": "optical response and colour of a metal", "method": {"name": "r²SCAN", "program": "dft", "known_error": "In our tests on 21 metals, its reflectance near 633 nm missed the measured one by 4 percentage points in the median, but by 19 to 28 in copper, TiN and AuAl₂, and in an earlier test by 38 in VN."}, "notes": ["The spectrum is that of independent particles, without local fields or spin–orbit coupling. The free electrons' damping isn't calculated, but taken as 0.1 eV. The transitions between bands are smeared by 0.1 eV, and their lifetimes, which would smooth peaks and dips, are left out.", "A reflectance is a flat surface's at normal incidence, and the colour is that of its mirror reflection in daylight. They and ε are means over polarisations. The film is free-standing and has that mean ε, and the sunlight is AM1.5G. The sphere is far smaller than the wavelength, and a value for a range is a mean over photon energy.", "The lowest plasmon is taken as the first energy at which ε₁ rises through zero with an ε₂ under 2, or under 5 if that zero is sharp. The strongest peak of energy loss can lie far higher. Over 8 eV ε₁ often grazes zero, so the plasmon can be many eV wide, and another zero could have counted. Its energy hasn't been tested against measurement."], "values": {"unscreened_plasma_energy_of_free_electrons_eV": 7.62, "least_unscreened_plasma_energy_over_polarisations_eV": 7.47, "polarisation_of_plasmon_and_onset": "none, as they are those of the mean ε", "lowest_plasmon_eV": 10.85, "interband_onset_eV": null, "reflectance_percent": {"450 nm": 92, "550 nm": 93, "633 nm": 93, "650 nm": 93}, "permittivity_at_633_nm": {"ε1": -32, "ε2": 7.5}, "interband_ε2": {"0.5 eV": 9.2, "0.75 eV": 131, "1 eV": 121, "1.25 eV": 37, "1.5 eV": 18, "2 eV": 6.2, "3 eV": 1.8, "5 eV": 0.33}, "plasmonic_quality_−ε1/ε2_at_633_nm": 4.3, "colour_CIELAB": {"L*": 97, "a*": 0, "b*": 0, "C*": 0}, "sunlight_absorbed_by_an_opaque_piece_percent": 9, "daylight_through_a_10_nm_film_percent": 25, "width_of_hyperbolic_range_eV": 0.0, "absorption_of_a_small_sphere_in_water_um2_per_um3": {"400 to 700 nm": 3.9, "700 to 1350 nm": 0.82}, "mean_interband_ε2_from_800_to_2500_nm": 70}, "structure": {"cell": {"a": 3.179, "c": 23.267}, "sites": [["Mg", "3a", 0, 0, 0], ["Mg", "6c", 0, 0, 0.222]], "relaxed_in": "r²SCAN", "starting_structure": "a calculated one from the Alexandria database"}, "ground_state": {"method": "r²SCAN", "program": "dft", "energy_above_hull_meV_per_atom": 6, "magnetic_order": "none"}, "notes_on_the_results": {"notes": ["The free electrons' plasma energy is 7.62 eV (7.5 across c and 7.9 along c). The mean ε₁ first rises through zero at 0.67 eV, but with an ε₂ of 96 that is too damped to count as a plasmon. The lowest zero that is sharp, or has little loss, is the plasmon at 10.85 eV.", "Up to 8 eV, the mean ε₂ of the transitions between bands has a local peak of 153 at 0.9 eV. It is already over 1 at 0.3 eV, the lowest energy that is looked at, so no onset is given. But it falls under 1 higher up. Counting only energies below 5 eV, it stays there longest from 3.59 eV, and that stretch lasts up to 18 eV, as far as is looked. A clear window, in which it stays under 1 just above the plasmon, is looked for only where the plasmon lies under 5 eV.", "The absorption of a small sphere of it in water has no strong, clear peak between 0.5 and 5 eV, but rises to 754 μm² per μm³ by 5 eV. The sphere's plasmon needs ε₁ near −3.5 and a small ε₂.", "From 0.66 eV to 0.80 eV, ε₁ is negative for one polarisation and positive for another. But to count as hyperbolic it has to be larger in size than ε₂ in both, and no such range is 0.05 eV wide. Within that stretch it comes nearest at 0.73 eV, where ε is 19 + 122i across c and −34 + 161i along c.", "The remaining notes are on the crystal's structure and ground state.", "The crystal's relaxation began in space group C2/m with 3 atoms in the primitive cell, and ended within 0.03 Å of the higher symmetry of space group R-3m.", "The crystal lies 6 meV per atom above another structure of this formula, a measured one (COD 9012001) in space group P6_3/mmc."]}, "run_times": {"this_property": ["r²SCAN single point with independent-particle optics (3 atoms, 960 k-points, 36 bands, k·p interpolation between the k-points): 65 s on 4 vCPUs (Intel Xeon)."]}}